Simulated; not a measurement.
{"formula": "Ti4MoCo", "space_group": "Cmmm", "property": "magnetic ground state among collinear orders", "method": {"name": "r²SCAN", "program": "dft", "known_error": "On metals of V to Ni other than oxides and halides in our tests, it told rightly whether a magnet has a net moment or is an antiferromagnet in 82 of 96, made strong magnets' net moments 14% too large on average, and gave moments to 13 of 22 that have no magnetic order. Its competing phases and elements may have used any of our builds. Put on one zero, their energies agreed within 0.13 meV per atom in nine of ten, but about one magnetic run in fifty ended in another state."}, "notes": ["The moments are spins alone, and a site's is that within a sphere whose radius is about 0.4 of its atom's shortest bond.", "A label such as Ti1 counts that element's sites, in the structure's order.", "The polarisation is averaged over about 0.1 eV.", "Moments that are too large can reverse the polarisation's sign, as they do in iron.", "r²SCAN puts the magnetic metals Cr, Fe and Co too low in energy beside many of their compounds, so one that has been made can seem unstable, most of all where that element is among its competing phases.", "In our tests r²SCAN made most magnetic metals' net moments too large, a few by over half. A weak moment can be several times too large, and even a large one may not be real."], "caution": "Some of these results are doubtful; see the notes after them.", "values": {"magnetic_order": "ferromagnetic", "kind_of_order_is_decided_in_this_method": true, "net_moment_μB_per_formula_unit": 3.18, "magnetisation_T": 0.4, "site_moments_μB": {"Ti1": 0.33, "Ti2": 0.37, "Mo": -0.07, "Co": 1.26}, "spin_polarisation_at_fermi_level_percent": 10, "list_of_orders": [{"order": "parallel spins", "energy_meV_per_magnetic_atom": 0}, {"order": "spins opposed in none of the Co–Ti1 pairs at 2.64 Å, none of the Co–Ti2 pairs at 2.64 Å and 1/4 of the Ti2–Ti2 pairs at 4.37 Å (0.2 μB on only 3/4 of the Ti)", "energy_meV_per_magnetic_atom": 72}, {"order": "spins opposed in half of the Co–Ti2 pairs at 2.64 Å and all of the Ti2–Ti2 pairs at 4.37 Å (0.2 μB on only half of the Ti)", "energy_meV_per_magnetic_atom": 75}, {"order": "Co opposed to Ti (spins opposed in all of the Co–Ti1 pairs at 2.64 Å, all of the Co–Ti2 pairs at 2.64 Å and none of the Ti2–Ti2 pairs at 4.37 Å) (0.5 μB on Ti)", "energy_meV_per_magnetic_atom": 100}]}, "structure": {"cell": {"a": 4.375, "b": 9.82, "c": 4.363}, "sites": [["Ti", "4i", 0, 0.3493, 0], ["Ti", "4j", 0, 0.1497, 0.5], ["Mo", "2a", 0, 0, 0], ["Co", "2c", 0.5, 0, 0.5]], "relaxed_in": "r²SCAN", "starting_structure": "a calculated one from the Open Quantum Materials Database"}, "ground_state": {"method": "r²SCAN", "program": "dft", "energy_above_hull_meV_per_atom": 60}, "notes_on_the_results": {"notes": ["By their coarse meshes of k-points, the list's energies can be several meV off.", "No state is clearly lower than this one, of those found from nine collinear starts. The list's distances and energies, per Co, are from rougher runs with fewer k-points, on the structure relaxed from parallel spins. With the two compared states relaxed and with the full k-points, the best other state (spins opposed in half of the Co–Ti2 pairs at 2.64 Å and all of Ti2–Ti2 at 4.37 Å) lies 34 meV per Co higher. The list leaves out further states, from +98 up.", "The best other state, which lay at +75 meV per Co in the rougher runs, has relaxed into a structure that differs from the ground state's by a strain of up to 2.1% and shifts of up to 0.04 Å. A start with parallel spins that is relaxed from there reaches no clearly lower form."]}}